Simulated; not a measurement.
{"formula": "Sc2TeO6", "space_group": "P4_2/mnm", "property": "point defect", "of": {"defect": "interstitial Te"}, "method": {"name": "r²SCAN supercell at one k-point, searched from several starting structures in PBEsol, corrected for its size, and set against HSE06's band edges", "program": "VASP 6.6.1, with our DFT code for the band edges and the permittivity, and pydefect 0.10.1 for the correction"}, "notes": ["Charges from +6 to +2 were calculated, in a supercell of 72 atoms whose images lie 9.5 Å apart. There, at one mean-value k-point, away from Γ, VASP relaxed 19 defect structures with PBEsol, and then, with r²SCAN, the best at each charge that the defect held. A relaxation stops, often at its first step in the second functional, once it is predicted to gain under 4 meV more in the first or 8 meV in the second, and that gain is counted. One that runs out of steps may have up to 50 meV left. The size correction (after Kumagai and Oba) uses a static permittivity of 14.7 to 15.6 by axis.", "The remaining notes are on the crystal's structure and ground state.", "The gap in r²SCAN is typically 20 to 30% too narrow, by our tests."], "caution": "Some of these results are doubtful; see the notes after them.", "structure": {"cell": {"a": 4.739, "c": 9.46}, "sites": [["Sc", "4e", 0, 0, 0.3351], ["Te", "2a", 0, 0, 0], ["O", "4f", 0.2889, 0.2889, 0], ["O", "8j", 0.3117, 0.3117, 0.3463]], "relaxed_in": "r²SCAN", "starting_structure": "a calculated one from the Alexandria database"}, "values": {"host_band_gap_eV": 4.35, "stable_charges": [6, 4, 2], "further_charges_may_be_stable": true, "transition_levels": [{"charges": "+6/+4", "above_valence_band_eV": 0.64, "below_conduction_band_eV": 3.7}, {"charges": "+4/+2", "above_valence_band_eV": 2.03, "below_conduction_band_eV": 2.31}], "formation_energy_with_fermi_level_at_valence_band_top_eV": {"+6": -3.75, "+5": -2.98, "+4": -2.47, "+3": -0.06, "+2": 1.6}, "formation_energy_with_fermi_level_in_mid_gap_eV": 5.95, "growth_for_these_energies": {"favours_the_defect": "most", "chemical_potentials_from_elements_at_0_K_eV": {"Te": -0.53}, "in_equilibrium_with": ["solid Sc₆TeO₁₂ (structure by analogy)", "solid Sc₂Te₅O₁₃ from the Materials Project"]}, "opposite_growth": {"chemical_potentials_from_elements_at_0_K_eV": {"Te": -1.31}, "in_equilibrium_with": ["O₂ gas at 1000 K and 1 bar", "solid Sc₆TeO₁₂ (structure by analogy)"], "adds_to_formation_energy_eV": 0.79}, "capture_of_a_carrier": {"charge_before": 3, "captures": "hole", "zero_phonon_line_eV": 2.4, "relaxation_energy_eV": 1.41, "mean_phonon_energy_meV": 52, "huang_rhys_factor": 27.1, "classical_barrier_to_nonradiative_capture_eV": 0.18, "emission_peak_if_radiative_eV": 1.0, "emission_width_at_300_K_eV": 0.73}}, "ground_state": {"method": "r²SCAN", "program": "our DFT code", "energy_above_hull_meV_per_atom": 11, "magnetic_order": "none"}, "notes_on_the_results": {"notes": ["Aligned by the mean electrostatic potential, HSE06's valence-band top lies 0.79 eV below r²SCAN's, and its conduction-band bottom 0.48 eV above r²SCAN's, whose gap is 3.08 eV with the supercell's settings. These values leave out spin–orbit coupling, which hardly changes the ground state's gap. Unless it is said below, a deep level stays put while those edges move, so its depth changes by that edge's shift.", "The level (+6/+4) takes more than one electron at once (negative U), and there the charge +5 lies 0.13 eV higher. The level (+4/+2) takes more than one electron at once (negative U), and there the charge +3 lies 0.37 eV higher. It isn't known whether the defect can turn negative.", "At a charge of +4, it has 4 O at 1.92 to 2.20 Å, and one Sc atom has moved 2.1 Å away from it. At a charge of +2, it has 5 O at 1.94 to 2.16 Å, and one Sc atom has moved 2.1 Å away from it. At a charge of +6, it has 6 O at 1.90 to 1.96 Å, and 2 Sc atoms have moved 0.7 Å away from it.", "From its element at 0 K, whatever else that would form, it costs 0.53 eV less.", "At a charge of +3 the defect can capture a hole from the valence-band top, which frees 2.40 eV. The atoms then move, by 5.0 amu^½ Å in mass-weighted distance, and give 1.41 eV to phonons, so the emission peaks at 1.00 eV. Of that relaxation, 0.17 eV is the correction for the cell's size, mostly for the ions' polarisation beyond it. The motion and its forces are only those within the cell. By the forces that set off that motion, the phonons' mean energy is 52 meV, and so the Huang–Rhys factor is 27. That makes the band 0.64 eV wide at half its height in the cold, and 0.73 eV at 300 K. The two states' parabolas cross 0.18 eV up, which is the classical barrier to capture without light. Any error in HSE06's gap passes into these energies. This capture is at the level (+4/+3), 2.40 eV above the valence-band top and 1.94 eV below the conduction-band bottom. That isn't among the levels above, since the state at a charge of +3 misses being stable by 0.37 eV where it comes nearest. In that state, with one unpaired electron and 70% of the atoms' spin on one Te and three O, it has 4 O at 1.94 to 2.27 Å, and one Sc atom has moved 2.3 Å away from it. Stiff modes rule the phonons' mean energy, so the Huang–Rhys factor is a lower bound. The hole is taken from its band's edge, though by this method it first traps itself in this crystal, by 0.31 eV, which would lower the zero-phonon line by as much. In our tests in GaN, this method's emission peaks were 0.15 to 0.9 eV too low.", "At a charge of +6 the correction for the cell's size is 6.7 eV. It takes the charge as a point, and hasn't been tested here at so high a charge, so what rests on that state is less sure than usual.", "These further numbers aren't settled. With a calculated band mass of 1.7 free-electron masses, a hydrogen-like model would bind the electron at a charge of +1 by roughly 0.39 eV, though it doesn't hold for so tight an orbit.", "Whether a charge more negative than +2 is stable isn't known, since that turns on an energy that this method can't give.", "These numbers aren't settled, and are only for information. With the Fermi level at the valence-band top, the formation energy came out at 5.70 eV or less at a charge of +1 and 9.95 eV or less at 0. A bound isn't a run's energy, but that of the next charge with a weakly bound carrier added.", "O₂ is taken as no richer than at 1000 K and 1 bar, and all else is at 0 K. With the Fermi level less than 0.63 eV above the valence-band top its energy is below zero, so it would form until it had pushed the Fermi level back.", "The size correction reaches 6.7 eV, so the energy at a charge of +6, +5, +4 and +3 is less sure. The level (+6/+4) lies inside r²SCAN's own valence band, and would leave the gap if it moved with that edge to HSE06's. Each charge's spin was chosen at a k-point that splits degenerate levels, and in PBEsol unless another came close there, so a higher one may be the true one. Only its likeliest places were calculated, so a lower one may have been missed. At a charge of +4 and +2 it has pushed one Sc so far that it may have taken that atom's site, and left that atom as the interstitial. The two may then cost less apart. Only the nearest neighbours are listed, so longer bonds may be left out. HSE06 often makes so wide a gap too narrow, by a few tenths of an eV or, in the widest, by over 2 eV, so levels may lie further from one edge or both than is given, and one just inside the true gap may be missed. The edges' error also passes into the formation energies of charged states, and of those with a shallow or localised carrier.", "The remaining notes are on the crystal's structure and ground state.", "The crystal lies 11 meV per atom above another structure of this formula, one from the Materials Project in space group P321."], "on_the_method": {"known_error": "This sort of defect wasn't checked systematically, but donors' levels deeper than 0.1 eV were 0.4 eV from measured ones on average, and anion vacancies' 0.6 eV; formation energies were 0.5 eV off for Schottky and Frenkel pairs, nearly all in halides, and a like calculation of neutral oxygen vacancies was 0.8 eV off."}}, "run_times": {"this_property": ["Our DFT code, r²SCAN single point (18 atoms, 75 k-points): 12 s on 4 vCPUs (Intel Xeon).", "Our DFT code, HSE06 single point with band energies (18 atoms, 32 k-points, bands at 1 k-point): 21 s on 16 vCPUs (AMD EPYC).", "Our DFT code, r²SCAN single point with band energies (18 atoms, 108 k-points, bands at 4 k-points): 21 s on 4 vCPUs (Intel Xeon).", "Our DFT code, r²SCAN DFPT Γ-point phonons, permittivity and Born charges with their ground state (18 atoms, 75 k-points, further k-points of its own for the field's response): 21 s on 16 vCPUs (AMD EPYC).", "pydefect, finite-size charge corrections, 26 runs: 1 to 3 s each on 4 vCPUs (AMD EPYC), summing to 57 s.", "Its runs, timed or not, include those on the perfect crystal, and any on an element, but not those behind its hull of competing phases."]}}